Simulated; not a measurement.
{"formula": "CaMg4Ir", "space_group": "Pmma", "property": "Mössbauer parameters", "of": {"nucleus": "193Ir"}, "method": {"name": "r²SCAN", "program": "dft", "known_error": "These runs use's own PAW data, which differ from the ground state's."}, "notes": ["Spin–orbit coupling is left out, which can move the gradients at and beside Ir. In our tests it moved some heavy elements' by next to nothing, and Bi's in Bi₂Se₃ by over half."], "structure": {"cell": {"a": 8.743, "b": 4.234, "c": 7.487}, "sites": [["Ca", "2e", 0.25, 0, 0.4099], ["Mg", "2a", 0, 0, 0], ["Mg", "2f", 0.25, 0.5, 0.038], ["Mg", "4j", 0.0743, 0.5, 0.6998], ["Ir", "2e", 0.25, 0, 0.8061]], "relaxed_in": "r²SCAN", "starting_structure": "a calculated one from the Alexandria database"}, "values": {"sites": {"Ir": {"isomer_shift_mm_per_s": 1.23, "quadrupole_splitting_mm_per_s": -1.17, "Vzz_1e21_V_per_m2": -7.54, "asymmetry": 0.16, "Vzz_axis": "along a"}}}, "ground_state": {"method": "r²SCAN", "program": "dft", "energy_above_hull_meV_per_atom": 20, "magnetic_order": "none"}, "notes_on_the_results": {"notes": ["The parameters are for atoms at rest. Velocities are for the γ ray of 73 keV. The splitting has the sign of eQVzz, for the ground level's tabulated quadrupole moment Q of +751 mb (Stone, IAEA, INDC(NDS)-0833, 2021).", "By Löwdin's projections in the DFT code, Ir's d orbitals hold 8.82 electrons, and dxy + dx²−y² − (dxz + dyz)/2 − dz² is −0.01, with z along the axis of Vzz. These counts move charge from anions to cations, so they compare only between sites with like neighbours, and to about 0.03 electron. A positive imbalance makes Vzz more positive, but uneven p orbitals, which aren't counted, often outweigh it.", "The isomer shift is against Ir metal, from the density at the nucleus by a straight line that is fitted to the measured shifts of 7 sites. So few sites make the known error itself unsure, and five of them are complex ions, which we calculated in salts of our own choice."]}, "run_times": {"this_property": ["r²SCAN single point with electric field gradients (12 atoms, 660 k-points): 2.2 min on 4 vCPUs (Intel Xeon).", "r²SCAN single point with electric field gradients on a coarser k-mesh as a check (12 atoms, 320 k-points): 58 s on 4 vCPUs (Intel Xeon).", "r²SCAN single point (12 atoms, 320 k-points): 13 s on 16 vCPUs (AMD EPYC).", "Together these used 16 vCPU-minutes."]}}